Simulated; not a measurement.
{"formula": "Rb2UGeTe4", "space_group": "P2/m", "property": "orbital make-up of the electronic states", "method": {"name": "r²SCAN+rVV10, with Löwdin's projections of the states", "program": "our DFT code", "known_error": "In our tests on 61 crystals, our DFT code and VASP agreed within 0.05 eV on a centre and 1 point on a share nine times in ten, but another choice of orbitals often changes a share by 10 to 60% of itself, and typically moves a centre by 0.1 eV, or by 0.3 for an early metal's d and 0.7 for a metal's p."}, "notes": ["Our DFT code projects the states on free atoms' orbitals, made orthogonal by Löwdin's method, and our own script averages over energy, so counts and shares are approximate.", "A shell's centre is the mean energy of the middle 80% of its filled states, over all its element's atoms, and its marks are the means around their 10% and 90% points. Its count includes its share of the bonds, so a formally empty shell has one too.", "Energies are from the valence-band top, and states are counted down to −12 eV, or −17 for Rb 4p, U 6d, Ge 4s, Ge 4p, Te 5s and Te 5p. A shell may have gaps between its marks, so its centre is a mean and needn't be a level. Weight in a distant band can pull a mark far out, and the centre too.", "In reality the 5f states of U are much changed by spin–orbit coupling and by correlation, which are left out, so their figures are only a rough guide.", "The shares of the highest filled and the lowest empty state are means over any states that are degenerate with them. Those within 0.3 eV can differ, since a flatter band nearby can outweigh that state.", "The rest of the states lies in shells that aren't named, such as most elements' outer s, or in no orbital, as between the atoms. Most metals' empty p shells aren't projected on, so their neighbours' counts and shares take in part of that weight.", "The d shell of U is wide enough to take in part of the neighbours' states, so its weight in the filled states can be too high.", "These states are calculated without spin–orbit coupling, which would split Rb 4p and Te 5p, and could mix or swap the make-up of the band edges.", "The remaining notes are on the crystal's structure and ground state.", "A partly filled 5f shell has several states in r²SCAN, and a calculation can end in one that is up to 0.1 eV per atom above the lowest, with another gap and another ranking of the magnetic orders.", "The ground state's moments on uranium are the spins alone, without the orbital moments that spin–orbit coupling brings. The real moments on uranium, and their order, may be quite different, or they may vanish.", "The ground state's two gaps alone don't show whether spin–orbit coupling has inverted the bands.", "With spin–orbit coupling a gap in r²SCAN+rVV10 is usually too narrow, unless the bands are inverted, so it needn't be nearer the real one than the gap without.", "r²SCAN+rVV10 can choose the wrong magnetic order, or give one to a crystal that really has none."], "caution": "The crystal's structure or ground state is in some doubt; see the notes after the results.", "structure": {"cell": {"a": 7.774, "b": 4.516, "c": 8.69, "beta": 107.04}, "sites": [["Rb", "1a", 0, 0, 0], ["Rb", "1e", 0.5, 0.5, 0], ["U", "1f", 0, 0.5, 0.5], ["Ge", "1g", 0.5, 0, 0.5], ["Te", "2m", 0.2368, 0, 0.6982], ["Te", "2n", 0.2678, 0.5, 0.308]], "relaxed_in": "r²SCAN+rVV10", "starting_structure": "a calculated one from the Alexandria database"}, "values": {"filled_shells": {"Rb 4p": {"electrons_per_atom": 6.0, "centre_eV": -11.66, "lower_mark_eV": -11.9, "upper_mark_eV": -11.2}, "U 6d": {"electrons_per_atom": 2.4, "centre_eV": null, "lower_mark_eV": null, "upper_mark_eV": -1.2}, "U 5f": {"electrons_per_atom": 2.9, "centre_eV": -0.78, "lower_mark_eV": -1.8, "upper_mark_eV": -0.3}, "Ge 4s": {"electrons_per_atom": 1.9, "centre_eV": -6.91, "lower_mark_eV": -10.4, "upper_mark_eV": -0.9}, "Ge 4p": {"electrons_per_atom": 2.0, "centre_eV": null, "lower_mark_eV": null, "upper_mark_eV": -1.7}, "Te 5s": {"electrons_per_atom": 1.7, "centre_eV": -10.55, "lower_mark_eV": -11.5, "upper_mark_eV": -8.9}, "Te 5p": {"electrons_per_atom": 4.6, "centre_eV": -2.03, "lower_mark_eV": -3.6, "upper_mark_eV": -0.9}}, "shares_within_0.3_eV_of_the_valence_band_top_percent": {"U 5f": 71, "Te 5p": 23, "U 6d": 4, "Ge 4p": 1, "the rest": 2}, "shares_within_0.3_eV_of_the_conduction_band_bottom_percent": {"U 5f": 76, "Te 5p": 19, "Ge 4p": 1, "U 6d": 1, "the rest": 3}, "shares_of_the_highest_filled_state_percent": {"U 5f": 68, "Te 5p": 31, "the rest": 1}, "shares_of_the_lowest_empty_state_percent": {"U 5f": 81, "Te 5p": 15, "the rest": 4}}, "ground_state": {"method": "r²SCAN+rVV10", "program": "our DFT code", "energy_above_hull_meV_per_atom": 50, "magnetic_order": "antiferromagnetic"}, "notes_on_the_results": {"notes": ["Part of U 6d lies far down, among the s bands, which pull its lower mark down to −10.6 eV, and can pull its centre too, which comes out at −3.28 eV, so neither is given as a value.", "Part of Ge 4p lies far down, among the s bands, which pull its lower mark down to −9.4 eV, and can pull its centre too, which comes out at −3.48 eV, so neither is given as a value.", "The highest energy at which Rb 4p holds most of the states is −11.40 eV, with no empty range between that and the next filled states.", "The remaining notes are on the crystal's structure and ground state.", "In r²SCAN+rVV10, a gap as narrow as this crystal's is often half the real one, or less."]}, "run_times": {"this_property": ["Our DFT code, r²SCAN+rVV10 single point with density of states, 2 runs (16 atoms, 360-point k-mesh for the density of states, spin-polarised): 10 min (63 k-points) and 13 min (180 k-points) on 16 vCPUs (Intel Xeon)."]}}